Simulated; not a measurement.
{"formula": "MnSn2", "space_group": "Fddd", "property": "plasma frequency and Fermi velocity", "method": {"name": "r²SCAN", "program": "The DFT code and BoltzTraP2 26.3.1", "known_error": "In our tests on 28 metals, its plasma frequencies missed the measured ones by 13% in the median and were mostly too high, most of all in the magnets Fe and FeSn, at 1.7 and 2.6 times the measured."}, "notes": ["BoltzTraP2 interpolated the bands from 1957 irreducible k-points. The sums over the Fermi surface are at 300 K, without spin–orbit coupling. The plasma frequency is Drude's, unscreened. All electrons are taken to have one mean free path λ, which isn't calculated. Correlations that make electrons heavier are left out.", "These are the figures of the magnetic order that is given, and can change much with that order.", "The remaining notes are on the crystal's structure and ground state.", "r²SCAN puts grey tin, the reference for Sn, about 0.1 eV per atom too far below white tin, the metal (against the real difference in Mehl et al., arXiv:2010.07168). So a metal's formation energy can be about 0.1 eV too high for each Sn atom, as our fit to measured intermetallics also finds, with a wide scatter. That changes its energy above the hull only where elemental Sn is a competing phase.", "r²SCAN can give a metal moments that are too large, or that the real one lacks, and can choose the wrong order.", "r²SCAN's large moments on Mn made several metals' volumes over 5% too large in our tests."], "caution": "The crystal's structure or ground state is in some doubt; see the notes after the results.", "values": {"plasma_frequency_eV": 3.72, "rms_fermi_velocity_1e5_m_per_s": 4.86, "resistivity_times_mean_free_path_1e-16_ohm_m2": 19.0, "lowest_plasma_frequency_eV": 2.85, "highest_plasma_frequency_eV": 4.19, "resistivity_times_mean_free_path_along_best_axis_1e-16_ohm_m2": 15.3, "resistivity_times_mean_free_path_along_worst_axis_1e-16_ohm_m2": 30.5}, "structure": {"origin_choice": 2, "cell": {"a": 5.565, "b": 9.705, "c": 18.567}, "sites": [["Mn", "16g", 0.125, 0.125, 0.2524], ["Sn", "16f", 0.125, 0.2903, 0.125], ["Sn", "16g", 0.125, 0.125, 0.5419]], "relaxed_in": "r²SCAN", "starting_structure": "a calculated one from the Alexandria database"}, "ground_state": {"method": "r²SCAN", "program": "dft", "energy_above_hull_meV_per_atom": 56, "magnetic_order": "antiferromagnetic"}, "notes_on_the_results": {"notes": ["The plasma frequency is 4.19 eV along a, 3.98 along b and 2.85 along c, with a root mean square of 3.72. On their own k-mesh, these sums have 0.47 states per eV and atom at the Fermi level.", "The resistivity times λ is 15.3 × 10⁻¹⁶ Ω m² along a, 16.8 along b and 30.5 along c, with a harmonic mean of 19.0.", "The remaining notes are on the crystal's structure and ground state.", "Another structure of this formula, a measured one (COD 2207460) in space group I4/mcm, lies 6 meV per atom below the crystal."]}, "run_times": {"this_property": ["r²SCAN single point with band energies, 9 runs (12 atoms, 375 k-points, spin-polarised): from 34 s (bands at 103 k-points) to 81 s (bands at 652 k-points) on 16 vCPUs (AMD EPYC), summing to 9.7 min.", "BoltzTraP2, band interpolation and Boltzmann transport, 4 runs (12 atoms): from 8 s (14 bands, 103 irreducible k-points) to 28 s (16 bands, 1,957 irreducible k-points) on 4 vCPUs (AMD EPYC), summing to 56 s.", "Together these used 2.6 vCPU-hours."]}}